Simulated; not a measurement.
{"formula": "BaSrMnS3", "space_group": "Pnma", "property": "infrared spectrum", "method": {"name": "r²SCAN+rVV10, from the harmonic vibrations at Γ and the Born charges, with those charges from Berry phases, and with the electronic permittivity in HSE06", "program": "dft", "known_error": "In our tests of r²SCAN on 200 measured infrared and Raman lines of 41 crystals, half of the frequencies were within 1.6% and nine in ten within 7%, soft ones worst, but no intensity was compared with a measurement; none of those tests was on a magnet."}, "notes": ["By symmetry, the optical modes are 12Ag + 6B1g + 12B2g + 6B3g, seen in Raman spectra alone; 11B1u + 5B2u + 11B3u, seen in infrared spectra alone; and 6Au, seen in neither.", "Only a few kinds of bond are examined in naming a mode's motion, so it may also stretch others.", "The magnetic order has less symmetry than the atoms, and the modes are averaged over its domains, so any splitting that it causes is left out.", "The lines are at their harmonic, transverse frequencies. Stability away from Γ wasn't calculated. Intensities are areas, averaged over directions and for a mole of the formula as it's written. A relative one has the largest as 100, and is null where symmetry forbids the line. Brackets give the direction of the field that is absorbed. Only the main shares of the kinetic energy are given.", "The remaining notes are on the crystal's structure and ground state.", "Without a U, the gap in r²SCAN+rVV10 of a compound with moments on an open d shell can be several times too narrow.", "r²SCAN+rVV10 can choose the wrong magnetic order, or give one to a crystal that really has none."], "caution": "Some of these results are doubtful; see the notes after them.", "values": {"infrared_active_lines": 27, "strongest_line_cm-1": 176, "its_intensity_km_per_mol": 359, "total_intensity_km_per_mol": 1923, "highest_polar_longitudinal_frequency_cm-1": 346, "lines": [{"frequency_cm-1": 42, "symmetry": "Au", "relative_intensity": null, "raman_active": false, "kinetic_energy": "Ba 70%, S 18%"}, {"frequency_cm-1": 48, "symmetry": "Ag", "relative_intensity": null, "raman_active": true, "kinetic_energy": "Sr 46%, S 23%, Ba 19%"}, {"frequency_cm-1": 51, "symmetry": "B1g", "relative_intensity": null, "raman_active": true, "kinetic_energy": "Sr 57%, S 29%"}, {"frequency_cm-1": 52, "symmetry": "B1u (∥ c)", "relative_intensity": 0, "raman_active": false, "kinetic_energy": "Ba 70%, S 17%"}, {"frequency_cm-1": 66, "symmetry": "B3g", "relative_intensity": null, "raman_active": true, "kinetic_energy": "Ba 90%"}, {"frequency_cm-1": 66, "symmetry": "B1g", "relative_intensity": null, "raman_active": true, "kinetic_energy": "Ba 92%"}, {"frequency_cm-1": 73, "symmetry": "B2u (∥ b)", "relative_intensity": 0, "raman_active": false, "kinetic_energy": "Ba 46%, Sr 37%, S 16%"}, {"frequency_cm-1": 78, "symmetry": "B2g", "relative_intensity": null, "raman_active": true, "kinetic_energy": "Sr 48%, Ba 22%, S 18%"}, {"frequency_cm-1": 80, "symmetry": "Ag", "relative_intensity": null, "raman_active": true, "kinetic_energy": "Ba 71%"}, {"frequency_cm-1": 82, "symmetry": "B3u (∥ a)", "relative_intensity": 0, "raman_active": false, "kinetic_energy": "Sr 52%, Ba 35%"}, {"frequency_cm-1": 83, "symmetry": "B2g", "relative_intensity": null, "raman_active": true, "kinetic_energy": "Ba 77%"}, {"frequency_cm-1": 86, "symmetry": "Ag", "relative_intensity": null, "raman_active": true, "kinetic_energy": "Sr 51%, Ba 37%"}, {"frequency_cm-1": 88, "symmetry": "B2g", "relative_intensity": null, "raman_active": true, "kinetic_energy": "Ba 52%, Mn 21%, S 18%"}, {"frequency_cm-1": 88, "symmetry": "B3u (∥ a)", "relative_intensity": 0, "raman_active": false, "kinetic_energy": "Ba 65%, S 20%"}, {"frequency_cm-1": 96, "symmetry": "B3u (∥ a)", "relative_intensity": 0, "raman_active": false, "kinetic_energy": "Sr 70%"}, {"frequency_cm-1": 100, "symmetry": "B3g", "relative_intensity": null, "raman_active": true, "kinetic_energy": "Sr 71%, Mn 18%"}, {"frequency_cm-1": 100, "symmetry": "Ag", "relative_intensity": null, "raman_active": true, "kinetic_energy": "Sr 44%, Mn 23%, Ba 21%"}, {"frequency_cm-1": 102, "symmetry": "Au", "relative_intensity": null, "raman_active": false, "kinetic_energy": "Sr 95%"}, {"frequency_cm-1": 107, "symmetry": "B3g", "relative_intensity": null, "raman_active": true, "kinetic_energy": "Mn 52%, Sr 25%, S 22%"}, {"frequency_cm-1": 109, "symmetry": "Au", "relative_intensity": null, "raman_active": false, "kinetic_energy": "Mn 58%, S 24%, Ba 18%"}, {"frequency_cm-1": 117, "symmetry": "B1g", "relative_intensity": null, "raman_active": true, "kinetic_energy": "Mn 56%, S 23%, Sr 21%"}, {"frequency_cm-1": 117, "symmetry": "B2u (∥ b)", "relative_intensity": 7, "raman_active": false, "kinetic_energy": "Mn 54%, S 21%, Sr 18%"}, {"frequency_cm-1": 120, "symmetry": "B1u (∥ c)", "relative_intensity": 13, "raman_active": false, "kinetic_energy": "Ba 38%, S 26%, Sr 23%"}, {"frequency_cm-1": 121, "symmetry": "B1u (∥ c)", "relative_intensity": 4, "raman_active": false, "kinetic_energy": "Sr 72%"}, {"frequency_cm-1": 126, "symmetry": "B2g", "relative_intensity": null, "raman_active": true, "kinetic_energy": "Sr 53%, Mn 32%"}, {"frequency_cm-1": 126, "symmetry": "B3u (∥ a)", "relative_intensity": 1, "raman_active": false, "kinetic_energy": "Mn 43%, S 27%, Ba 18%"}, {"frequency_cm-1": 127, "symmetry": "Ag", "relative_intensity": null, "raman_active": true, "kinetic_energy": "Mn 43%, S 30%, Ba 21%"}, {"frequency_cm-1": 132, "symmetry": "B1u (∥ c)", "relative_intensity": 0, "raman_active": false, "kinetic_energy": "Mn 45%, S 29%, Ba 25%"}, {"frequency_cm-1": 135, "symmetry": "B2g", "relative_intensity": null, "raman_active": true, "kinetic_energy": "Ba 32%, Mn 32%, S 26%"}, {"frequency_cm-1": 139, "symmetry": "B1u (∥ c)", "relative_intensity": 23, "raman_active": false, "kinetic_energy": "Sr 65%, S 32%"}, {"frequency_cm-1": 140, "symmetry": "B3u (∥ a)", "relative_intensity": 46, "raman_active": false, "kinetic_energy": "Mn 29%, S 29%, Sr 21%"}, {"frequency_cm-1": 145, "symmetry": "Ag", "relative_intensity": null, "raman_active": true, "kinetic_energy": "S 29%, Sr 27%, Ba 26%"}, {"frequency_cm-1": 151, "symmetry": "B2g", "relative_intensity": null, "raman_active": true, "kinetic_energy": "Sr 52%, S 20%, Mn 17%"}, {"frequency_cm-1": 159, "symmetry": "B1u (∥ c)", "relative_intensity": 8, "raman_active": false, "kinetic_energy": "S 62%, Mn 18%"}, {"frequency_cm-1": 160, "symmetry": "B2u (∥ b)", "relative_intensity": 0, "raman_active": false, "kinetic_energy": "S 87%"}, {"frequency_cm-1": 163, "symmetry": "B1g", "relative_intensity": null, "raman_active": true, "kinetic_energy": "S 86%"}, {"frequency_cm-1": 163, "symmetry": "B3g", "relative_intensity": null, "raman_active": true, "kinetic_energy": "S 98%"}, {"frequency_cm-1": 164, "symmetry": "Au", "relative_intensity": null, "raman_active": false, "kinetic_energy": "S 98%"}, {"frequency_cm-1": 164, "symmetry": "B2g", "relative_intensity": null, "raman_active": true, "kinetic_energy": "S 87%"}, {"frequency_cm-1": 164, "symmetry": "B3u (∥ a)", "relative_intensity": 7, "raman_active": false, "kinetic_energy": "S 91%"}, {"frequency_cm-1": 168, "symmetry": "Au", "relative_intensity": null, "raman_active": false, "kinetic_energy": "S 87%"}, {"frequency_cm-1": 173, "symmetry": "B3g", "relative_intensity": null, "raman_active": true, "kinetic_energy": "S 88%"}, {"frequency_cm-1": 176, "symmetry": "B2u (∥ b)", "relative_intensity": 100, "raman_active": false, "kinetic_energy": "S 79%, Sr 16%"}, {"frequency_cm-1": 178, "symmetry": "B1g", "relative_intensity": null, "raman_active": true, "kinetic_energy": "S 81%"}, {"frequency_cm-1": 178, "symmetry": "Ag", "relative_intensity": null, "raman_active": true, "kinetic_energy": "S 87%"}, {"frequency_cm-1": 193, "symmetry": "B1u (∥ c)", "relative_intensity": 69, "raman_active": false, "kinetic_energy": "S 80%"}, {"frequency_cm-1": 196, "symmetry": "B3u (∥ a)", "relative_intensity": 50, "raman_active": false, "kinetic_energy": "S 81%"}, {"frequency_cm-1": 196, "symmetry": "Ag", "relative_intensity": null, "raman_active": true, "kinetic_energy": "S 82%"}, {"frequency_cm-1": 208, "symmetry": "B2g", "relative_intensity": null, "raman_active": true, "kinetic_energy": "S 84%"}, {"frequency_cm-1": 213, "symmetry": "Ag", "relative_intensity": null, "raman_active": true, "kinetic_energy": "S 94%"}, {"frequency_cm-1": 237, "symmetry": "B2g", "relative_intensity": null, "raman_active": true, "kinetic_energy": "S 93%"}, {"frequency_cm-1": 242, "symmetry": "B1u (∥ c)", "relative_intensity": 12, "raman_active": false, "kinetic_energy": "S 97%"}, {"frequency_cm-1": 242, "symmetry": "B3u (∥ a)", "relative_intensity": 0, "raman_active": false, "kinetic_energy": "S 89%"}, {"frequency_cm-1": 249, "symmetry": "Ag", "relative_intensity": null, "raman_active": true, "kinetic_energy": "S 77%, Mn 22%"}, {"frequency_cm-1": 252, "symmetry": "B3u (∥ a)", "relative_intensity": 25, "raman_active": false, "kinetic_energy": "S 71%, Mn 23%"}, {"frequency_cm-1": 252, "symmetry": "B1u (∥ c)", "relative_intensity": 0, "raman_active": false, "kinetic_energy": "S 76%, Mn 20%"}, {"frequency_cm-1": 256, "symmetry": "B2g", "relative_intensity": null, "raman_active": true, "kinetic_energy": "S 85%"}, {"frequency_cm-1": 294, "symmetry": "B2u (∥ b)", "relative_intensity": 78, "raman_active": false, "kinetic_energy": "S 72%, Mn 28%", "motion": "stretches Mn–S"}, {"frequency_cm-1": 294, "symmetry": "Au", "relative_intensity": null, "raman_active": false, "kinetic_energy": "S 72%, Mn 28%", "motion": "stretches Mn–S"}, {"frequency_cm-1": 297, "symmetry": "B1g", "relative_intensity": null, "raman_active": true, "kinetic_energy": "S 73%, Mn 26%", "motion": "stretches Mn–S"}, {"frequency_cm-1": 297, "symmetry": "B3g", "relative_intensity": null, "raman_active": true, "kinetic_energy": "S 73%, Mn 26%", "motion": "stretches Mn–S"}, {"frequency_cm-1": 298, "symmetry": "B3u (∥ a)", "relative_intensity": 13, "raman_active": false, "kinetic_energy": "S 66%, Mn 33%", "motion": "stretches Mn–S"}, {"frequency_cm-1": 300, "symmetry": "Ag", "relative_intensity": null, "raman_active": true, "kinetic_energy": "S 70%, Mn 30%", "motion": "stretches Mn–S"}, {"frequency_cm-1": 308, "symmetry": "B1u (∥ c)", "relative_intensity": 8, "raman_active": false, "kinetic_energy": "S 75%, Mn 24%", "motion": "stretches Mn–S"}, {"frequency_cm-1": 318, "symmetry": "B3u (∥ a)", "relative_intensity": 31, "raman_active": false, "kinetic_energy": "S 82%, Mn 17%", "motion": "stretches Mn–S"}, {"frequency_cm-1": 320, "symmetry": "B1u (∥ c)", "relative_intensity": 38, "raman_active": false, "kinetic_energy": "S 76%, Mn 22%", "motion": "stretches Mn–S"}, {"frequency_cm-1": 321, "symmetry": "B2g", "relative_intensity": null, "raman_active": true, "kinetic_energy": "S 76%, Mn 24%", "motion": "stretches Mn–S"}, {"frequency_cm-1": 326, "symmetry": "Ag", "relative_intensity": null, "raman_active": true, "kinetic_energy": "S 78%, Mn 22%", "motion": "stretches Mn–S"}, {"frequency_cm-1": 343, "symmetry": "B2g", "relative_intensity": null, "raman_active": true, "kinetic_energy": "S 74%, Mn 23%", "motion": "stretches Mn–S"}]}, "structure": {"cell": {"a": 8.631, "b": 4.132, "c": 17.022}, "sites": [["Ba", "4c", 0.2377, 0.25, 0.0423], ["Sr", "4c", 0.0787, 0.25, 0.782], ["Mn", "4c", 0.1274, 0.25, 0.3647], ["S", "4c", 0.0016, 0.25, 0.6025], ["S", "4c", 0.1826, 0.25, 0.228], ["S", "4c", 0.3791, 0.25, 0.4199]], "relaxed_in": "r²SCAN+rVV10", "starting_structure": "a calculated one from the Open Quantum Materials Database"}, "ground_state": {"method": "r²SCAN+rVV10", "program": "dft", "energy_above_hull_meV_per_atom": 12, "magnetic_order": "antiferromagnetic"}, "notes_on_the_results": {"notes": ["Those differ slightly, which adds to the error of any difference between the runs, and can by itself fail a check.", "The field's k-mesh was a little too coarse. So HSE06's response is corrected by half of the change that PBEsol+U shows from that mesh to a converged one, since HSE06's electronic permittivity changed by about that share in our tests. Uncorrected, the mean electronic permittivity is 4.77. In our tests HSE06's electronic permittivity was 5% below the measured one in MnO, and 7 to 25% below PBEsol+U's in four oxides.", "The Born charges, as means over directions and each element's atoms, are 2.74 for Ba, 2.40 for Sr, 1.61 for Mn and −2.25 for S. A line's dipole needn't follow from the mean Born charges, since their principal values run from 1.79 to 2.78 for Sr and from −2.85 to −1.76 for S."]}, "run_times": {"this_property": ["r²SCAN+rVV10 finite-difference Γ-point phonons with their ground state (48 atoms, 18 k-points, spin-polarised): 28 min on 16 vCPUs (Intel Xeon).", "r²SCAN+rVV10 single point with Berry-phase polarisation, 37 runs (48 atoms, 32 k-points, spin-polarised): 56 s to 4.5 min each on 16 vCPUs, summing to 87 min.", "HSE06 single point (48 atoms, 4 k-points, spin-polarised): 80 s on 16 vCPUs (Intel Xeon).", "HSE06 DFPT permittivity and Born charges with their ground state (48 atoms, 4 k-points, spin-polarised): 95 min on 32 vCPUs (Intel Xeon).", "PBEsol+U single point, 2 runs (48 atoms, spin-polarised): 16 s (8 k-points) and 58 s (48 k-points) on 16 vCPUs.", "PBEsol+U single point with band energies, 2 runs (48 atoms, 48 k-points, spin-polarised): 48 s (bands at 5 k-points) and 1.9 min (bands at 34 k-points) on 16 vCPUs (Intel Xeon).", "PBEsol+U DFPT permittivity and Born charges with their ground state (48 atoms, 4 k-points, spin-polarised): 8.6 min on 16 vCPUs (Intel Xeon).", "PBEsol+U DFPT permittivity and Born charges with their ground state (48 atoms, 18 k-points, further k-points of its own for the field's response, spin-polarised): 6.4 min on 16 vCPUs (Intel Xeon).", "Together these used 87 vCPU-hours."]}}